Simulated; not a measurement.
{"formula": "Y6AgS5", "space_group": "C2/m", "property": "optical response and colour of a metal", "method": {"name": "r²SCAN", "program": "dft", "known_error": "In our tests on 21 metals, its reflectance near 633 nm missed the measured one by 4 percentage points in the median, but by 19 to 28 in copper, TiN and AuAl₂, and in an earlier test by 38 in VN."}, "notes": ["The spectrum is that of independent particles, without local fields or spin–orbit coupling. The free electrons' damping isn't calculated, but taken as 0.1 eV. The transitions between bands are smeared by 0.1 eV, and their lifetimes, which would smooth peaks and dips, are left out.", "A reflectance is a flat surface's at normal incidence, and the colour is that of its mirror reflection in daylight. They and ε are means over polarisations. The film is free-standing and has that mean ε, and the sunlight is AM1.5G. The sphere is far smaller than the wavelength, and a value for a range is a mean over photon energy.", "The lowest plasmon is taken as the first energy at which ε₁ rises through zero with an ε₂ under 2, or under 5 if that zero is sharp. The strongest peak of energy loss can lie far higher. Over 8 eV ε₁ often grazes zero, so the plasmon can be many eV wide, and another zero could have counted. Its energy hasn't been tested against measurement."], "structure": {"cell": {"a": 6.859, "b": 11.872, "c": 6.845, "beta": 109.5}, "sites": [["Ag", "2a", 0, 0, 0], ["Y", "4i", 0.2566, 0, 0.745], ["Y", "8j", 0.2453, 0.3287, 0.7467], ["S", "2d", 0, 0.5, 0.5], ["S", "4g", 0, 0.3345, 0], ["S", "4h", 0, 0.1668, 0.5]], "relaxed_in": "r²SCAN", "starting_structure": "a calculated one from the Alexandria database"}, "values": {"unscreened_plasma_energy_of_free_electrons_eV": 2.71, "least_unscreened_plasma_energy_over_polarisations_eV": 2.34, "polarisation_of_plasmon_and_onset": "in the direction in which the crystal conducts best", "lowest_plasmon_eV": 15.38, "interband_onset_eV": null, "reflectance_percent": {"450 nm": 46, "550 nm": 62, "633 nm": 67, "650 nm": 68}, "permittivity_at_633_nm": {"ε1": -10, "ε2": 11}, "interband_ε2": {"0.5 eV": 37, "0.75 eV": 36, "1 eV": 36, "1.25 eV": 34, "1.5 eV": 27, "2 eV": 10, "3 eV": 2.9, "5 eV": 3.6}, "plasmonic_quality_−ε1/ε2_at_633_nm": 0.92, "colour_CIELAB": {"L*": 83, "a*": -1, "b*": 16, "C*": 16}, "sunlight_absorbed_by_an_opaque_piece_percent": 40, "daylight_through_a_10_nm_film_percent": 46, "width_of_hyperbolic_range_eV": 0.0, "absorption_of_a_small_sphere_in_water_um2_per_um3": {"400 to 700 nm": 43, "700 to 1350 nm": 4.9}, "mean_interband_ε2_from_800_to_2500_nm": 34}, "ground_state": {"method": "r²SCAN", "program": "dft", "energy_above_hull_meV_per_atom": 19, "magnetic_order": "none"}, "notes_on_the_results": {"notes": ["The free electrons' plasma energy is 2.71 eV (3.0 at 47° from c, 2.8 at 28° from a and 2.3 along b). The plasmon is given for light polarised in the direction in which the crystal conducts best. That polarisation's ε₁ first rises through zero at 0.49 eV, but with an ε₂ of 34 that is too damped to count as a plasmon. The lowest zero that is sharp, or has little loss, is the plasmon at 15.38 eV.", "Up to 8 eV, the mean ε₂ of the transitions between bands has a local peak of 7.1 at 6.7 eV. For light polarised in the direction in which the crystal conducts best, the ε₂ of the transitions between bands is already over 1 at 0.3 eV, the lowest energy that is looked at, so no onset is given. A clear window, in which it stays under 1 just above the plasmon, is looked for only where the plasmon lies under 5 eV.", "At 633 nm, depending on the polarisation, the reflectance runs from 63 to 71%, a contrast of 8 points.", "Between 0.5 and 5 eV, a small sphere of it in water absorbs with its most prominent peak at 2.81 eV, where its cross-section for each volume is 73 μm² per μm³ and ε is −2.7 + 3.4i for the polarisation that absorbs most. The sphere's plasmon needs ε₁ near −3.5 and a small ε₂.", "From 1.01 eV to 1.30 eV, ε₁ is negative for one polarisation and positive for another, and that is the widest of several such stretches. But to count as hyperbolic it has to be larger in size than ε₂ in both, and no such range is 0.05 eV wide. Within that stretch it comes nearest at 1.19 eV, where ε is −2.5 + 33i along b and 2.4 + 33i at 32° from a."]}, "run_times": {"this_property": ["r²SCAN single point with independent-particle optics (12 atoms, 294 k-points, 163 bands, k·p interpolation between the k-points): 54 s on 16 vCPUs (AMD EPYC)."]}}